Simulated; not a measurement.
{"formula": "Mg2GeSiN4", "space_group": "Pmn2_1", "property": "vacancy", "of": {"defect": "N vacancy", "site": ["N", "4b", 0.2395, 0.8121, 0.0858], "charge": 0}, "method": {"name": "r²SCAN supercell, relaxed in a fixed cell", "program": "dft", "known_error": "In 25 pure metals the vacancy's energy was 0.3 eV from the measured one on average and up to 1.1 eV off, and five vacancies other than O's in compounds with a gap were 0.2 to 1.1 eV too low; no alloy or metallic compound was checked, and of magnetic compounds only two oxides, whose O vacancies were 0.3 and 0.9 eV too high."}, "notes": ["It is in a supercell of 128 atoms that repeats every 11.9 Å.", "In the compound the chemical potential of N is at most its element's, and wherever it is lower, the vacancy costs less by as much.", "Only the neutral defect was calculated, though in a crystal with a gap a charged one may cost less.", "An element's sites are numbered in the order in which the structure lists them.", "The remaining notes are on the crystal's structure and ground state.", "The gap in r²SCAN is typically 20 to 30% too narrow, by our tests."], "structure": {"cell": {"a": 6.137, "b": 5.701, "c": 5.083}, "sites": [["Mg", "4b", 0.2497, 0.1688, 0], ["Ge", "2a", 0, 0.3494, 0.4904], ["Si", "2a", 0, 0.657, 0.99], ["N", "2a", 0, 0.377, 0.1261], ["N", "2a", 0, 0.6393, 0.6487], ["N", "4b", 0.2395, 0.8121, 0.0858]], "relaxed_in": "r²SCAN", "starting_structure": "a calculated one from the Alexandria database"}, "values": {"formation_energy_with_its_atom_put_in_its_element_eV": 3.96, "the_same_with_no_atom_moved_eV": 4.38, "element_as": "N₂ molecules", "change_of_net_moment_muB": 1.0}, "ground_state": {"method": "r²SCAN", "program": "dft", "energy_above_hull_meV_per_atom": 55, "magnetic_order": "none"}, "notes_on_the_results": {"notes": ["Of the sites that DFT relaxed, the cheapest is N3.", "Relaxing moves the nearest atoms: 1 Si by 0.10 Å outwards; 1 Ge by 0.07 Å inwards; 2 Mg by 0.04 Å inwards.", "The crystal's gap in r²SCAN is 3.07 eV, and the vacancy leaves 1.0 electrons in it, about 1.6 eV above the valence band, and 1.0 empty states in it, about 2.7 eV above the valence band. Further filled levels lie up to about 0.1 eV above the valence band.", "A learned potential (PET-OMat) gave DFT its first guesses, and found no other low minimum by pushing the atoms around this vacancy. Also relaxed: N2, 0.18 eV higher (its largest move is Si's 0.12 Å and its highest filled level lies about 2.0 eV above the valence band); N1, 0.19 eV higher (its largest move is Ge's 0.16 Å and its highest filled level lies about 1.9 eV above the valence band)."]}, "run_times": {"this_property": ["The learned potential PET-OMat, relaxations of a supercell with a vacancy (127 atoms, 3 defect positions): 2.1 min on 16 vCPUs (AMD EPYC).", "r²SCAN relaxation in a fixed cell, 2 runs (127 atoms, 4 k-points, 9 steps): 1.9 to 4.8 min each on 4 vCPUs.", "r²SCAN relaxation in a fixed cell, 5 runs (4 k-points): from 32 s (128 atoms, 4 steps) to 56 s (127 atoms, 6 steps) on 16 vCPUs (Intel Xeon), summing to 4.2 min.", "r²SCAN single point, 11 runs: from 8 s (16 atoms, 32 k-points) to 3.4 min (127 atoms, 4 k-points, spin-polarised) on 4 vCPUs, summing to 18 min.", "r²SCAN single point (127 atoms, 16 k-points, spin-polarised): 2.3 min on 16 vCPUs (Intel Xeon 6975P-C).", "Together these used 3.9 vCPU-hours.", "Its runs, timed or not, include those on the perfect crystal, but not any shared ones behind its element's energy."]}}